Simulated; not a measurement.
{"material": "amorphous As₂₇Ge₂₃Te₃₆Se₁₄", "family": "selector and phase-change alloys", "design": {"base": "Te", "second": "Ge", "second_percent": 23, "third": "Se", "third_percent": 14, "fourth": "As", "fourth_percent": 27}, "nominal_atomic_percent": {"As": 27.0, "Ge": 23.0, "Se": 14.0, "Te": 36.0}, "method": "A learned potential (a NEP) cooled 6 melts of about 100 atoms (starting temperature 1200 K) at 0.7 K/ps, under 0.3 GPa, and another, PET-MAD, annealed them. r²SCAN+rVV10 then relaxed each glass's atoms and volume at 0 K. The melts were cooled under a load, which was chosen to bring six trial glasses near their measured densities. So fast a quench leaves more disorder than a real glass has, and the composition may really crystallise or unmix. The cells were relaxed in r²SCAN+rVV10 at one k-point, without spin, first by VASP and then more tightly by our DFT code, which moved a cell's atoms by up to 0.08 Å. The density, the neighbours, the spectrum and HSE06's levels are our DFT code's, of the cells as it left them. The moduli, the formation energy and any dielectric constant are VASP's, of the cells as VASP had left them. A cell counts as relaxed if no force is over 0.15 eV/Å. A learned potential proposes how the ions follow a strain or a field, and directions in which it slides are pinned. That can leave one cell's modulus a fifth too high. The moduli are Voigt's averages, an upper bound. Neighbours are counted within 0.4 Å of the sum of their covalent radii but not across four-membered rings, and their means are over the atoms. The mean bond length averages each kind of bond's median. The formation energy is from the elements' crystals and molecules, whose runs had their own cutoff and k-meshes, with no correction. The electrons' responses are plain r²SCAN's. The spectrum is our DFT code's, of independent electrons on a 2×2×2 mesh, with the empty bands raised by HSE06's shift. Tauc's line is fitted where α is 100,000 to 400,000 per cm. The index is at 1550 nm, from that spectrum alone. The index leaves out the defects' absorption, below the Tauc gap or under 0.25 eV in r²SCAN. From that cut up to the foot of the range of Tauc's fit, or to 0.2 eV above the cut if that is higher, ε₂ is capped by a curve of Tauc's form, (1 − cut/E)², which is scaled to meet the spectrum there, so that ε₂ falls to zero with no step. That shape is a choice. The index's standard error holds the cut and the cap still. A nearly gapless cell's index can be a fifth from the others'. The gap between a cell's HSE06 levels is left out where its gap at Γ in r²SCAN+rVV10 is under 0.25 eV, as such a cell may have a lower state with spin. In plain r²SCAN the mean gap of the cells whose HSE06 gaps are given is 0.66 eV at Γ, but 0.56 eV on the spectrum's mesh, so a gap at Γ can overstate a cell's band gap.", "check_against_measurements": {"summary": "Against measurements on chalcogenide films and glasses, this method's mean error, and its root-mean-square error in a change, were: density 3% low and 4% (32 cases, and 1 with no value); Young's modulus 14% low and 20% (32 cases); index 7% high and 11% (18 cases); dielectric constant κ 4% high and 24% (8 cases, and 2 with no value); Tauc gap 22% low and 29% (27 cases). Over amorphous materials of all sorts, they were 1% high and 2% for 50 bond lengths, and 1% high and 13% for 53 coordination numbers. Between like materials the Tauc gap did no better than predicting no change. There were too few cases to judge dielectric constant κ. No formation energy or thermal conductivity was compared. The check didn't have the cap on the spectrum, or our DFT code's relaxation, spectra and levels, so the errors with those are untested.", "properties": {"density": {"bar": "met", "least_change_taken_as_resolved": "10%"}, "Young's modulus": {"bar": "missed, with an error in a change of 20%, against a bar of 13% and 44% for predicting no change", "least_change_taken_as_resolved": "22%"}, "refractive index": {"bar": "missed, with an error in a change of 11%, against a bar of 3.5% and 22% for predicting no change", "least_change_taken_as_resolved": "13%"}, "mean bond length": {"bar": "missed, with an error in a change of 2.7% among films, against a bar of 2% and 22% for predicting no change", "least_change_taken_as_resolved": "4%"}, "mean coordination number": {"bar": "missed, with an error in a change of 13% (15% among films), against a bar of 10% and 69% for predicting no change", "least_change_taken_as_resolved": "17%"}}, "failed": {"Tauc gap, between like materials": "an error in a change of 29%, against a bar of 9% and 24% for predicting no change"}}, "density_g_per_cm3": {"mean": 5.081, "standard_error": 0.028, "cells": 6}, "youngs_modulus_gpa": null, "refractive_index": {"mean": 3.788, "standard_error": 0.059, "cells": 6}, "static_dielectric_constant": {"mean": 17.519, "standard_error": 1.2, "cells": 3}, "tauc_gap_ev": {"mean": 0.774, "standard_error": 0.044, "cells": 6}, "mean_coordination": {"mean": 2.74, "standard_error": 0.014, "cells": 6}, "mean_bond_length_angstrom": {"mean": 2.556, "standard_error": 0.003, "cells": 6}, "formation_energy_ev_per_atom": {"mean": 0.029, "standard_error": 0.002, "cells": 6}, "reuss_lower_bound_on_youngs_modulus_gpa": null, "neighbours": {"As": {"As": {"number": 1.16, "median_distance_angstrom": 2.49}, "Ge": {"number": 0.648, "median_distance_angstrom": 2.489}, "Se": {"number": 0.253, "median_distance_angstrom": 2.419}, "Te": {"number": 0.975, "median_distance_angstrom": 2.64}}, "Ge": {"As": {"number": 0.761, "median_distance_angstrom": 2.489}, "Ge": {"number": 0.261, "median_distance_angstrom": 2.501}, "Se": {"number": 0.935, "median_distance_angstrom": 2.401}, "Te": {"number": 1.79, "median_distance_angstrom": 2.632}}, "Se": {"As": {"number": 0.488, "median_distance_angstrom": 2.419}, "Ge": {"number": 1.536, "median_distance_angstrom": 2.401}}, "Te": {"As": {"number": 0.731, "median_distance_angstrom": 2.64}, "Ge": {"number": 1.144, "median_distance_angstrom": 2.632}, "Te": {"number": 0.269, "median_distance_angstrom": 2.828}}}, "spectrum": {"note": "Near and below the gap it includes the defect states that so fast a quench leaves. There one cell's transition can dominate, and so coarse a mesh can exaggerate it.", "photon_energy_ev": [0.3, 0.8, 1.3, 1.8, 2.3, 2.8, 3.3, 3.8], "epsilon_2": [0.0, 1.049, 4.711, 8.687, 11.05, 12.263, 12.48, 12.378]}, "each_cells_hse06_gap_between_levels_at_gamma_ev": [0.889, 0.84, 1.099, null, 1.036, null], "hse06_shift_of_the_spectrum_ev": 0.334, "each_cells_refractive_index": [3.791, 3.935, 3.536, 3.922, 3.79, 3.736], "notes_on_the_results": {"why_null": "Values of youngs_modulus_gpa and reuss_lower_bound_on_youngs_modulus_gpa that aren't known to be sound are left out.", "remarks": ["Cell 4 gave no response to a field. As VASP had left it, its gap in r²SCAN is under 0.25 eV, which is too narrow for a finite field.", "HSE06's highest filled and lowest empty levels at Γ may be a defect's.", "HSE06's shift is how much further apart it puts the six levels on each side of the gap, on average, than r²SCAN does.", "Tauc's line is fitted to the cells' mean r²SCAN spectrum of independent electrons, raised by HSE06's shift, where α is 100,000 to 400,000 cm⁻¹.", "The cells that have a spectrum have a mean density of 5.081 g/cm³.", "These cells' mean spectrum absorbs at the index's wavelength (α is about 10,000 cm⁻¹, before any cap), so that figure is the real part.", "The index depends on the place and the shape of its cut. With a linear ramp from 0.2 eV below the cut to 0.2 eV above it, in place of the cap, it would be 3.807."]}, "run_times": ["melt and quench on a learned NEP in LAMMPS, and an anneal on PET-MAD-S 1.6, 6 runs (97 to 103 atoms): 949 to 1,176 s each on 4 vCPUs (AMD EPYC).", "r²SCAN+rVV10 relaxation in our DFT code, 6 runs (97 to 103 atoms): 70 to 251 s each on 8 vCPUs (AMD EPYC, Intel Xeon).", "r²SCAN optical spectrum and HSE06 levels in our DFT code, 6 runs (97 to 103 atoms): 160 to 312 s each on 16 vCPUs (AMD EPYC, Intel Xeon)."]}